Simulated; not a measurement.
{"formula": "Gd2B4O9", "space_group": "P-1", "property": "surface energy and band edges", "of": {"face": "(1 0 0)", "termination": "O, with half a plane of B at 1.14 Å, O at 1.51 Å, Gd at 1.79 Å, O at 1.94 Å and 3 O at 2.47 Å beneath it as cut"}, "method": {"name": "r²SCAN on a slab, with HSE06 for the band edges that are marked so", "program": "dft", "known_error": "Magnets with a gap are untested, and on ten faces of other crystals ionisation energies were on average 0.8 eV too low in r²SCAN and 0.4 eV off in HSE06, and up to 1.7 and 1.1 too low."}, "notes": ["The slab was started in the crystal's magnetic order, and no other was tried at the face.", "The band edges are the crystal's own, and leave out the face's states in the gap.", "The moments are sizes, for each element's outermost atoms, however deep those lie. Each is within a sphere whose radius is about 0.4 of its atom's shortest bond, so a change in that bond at the face changes the value by that alone.", "The cut isn't flat, but goes round some atoms.", "The cut breaks 16.8 Gd–O (2.37 to 2.61 Å) and 4.2 B–O (1.49 Å) bonds per nm², for the two new faces together.", "The slab's atoms weren't shaken in DFT, so any distortion that orders the orbitals at the face may have been missed. In our tests with a U on six faces whose ions have a choice of orbitals, shaking lowered two surface energies, by 12 and 23%.", "The slab is bare and stoichiometric. A learned potential (PET-OMat, with Tb for Gd) chose its cut and starting positions, from which r²SCAN relaxed it, with its middle held. A reconstruction may have been missed.", "The remaining notes are on the crystal's structure and ground state.", "The measured crystal that matches it was made under high pressure, and may be only metastable at normal pressure.", "The gap in r²SCAN is typically 20 to 30% too narrow, by our tests.", "r²SCAN can choose the wrong magnetic order, or give one to a crystal that really has none."], "caution": "Some of these results are doubtful; see the notes after them.", "structure": {"cell": {"a": 6.2, "b": 6.482, "c": 7.522, "alpha": 102.28, "beta": 97.06, "gamma": 102.55}, "sites": [["Gd", "2i", 0.0475, 0.0917, 0.2847], ["Gd", "2i", 0.3868, 0.6774, 0.3586], ["B", "2i", 0.1264, 0.3566, 0.6527], ["B", "2i", 0.1617, 0.6786, 0.9256], ["B", "2i", 0.2296, 0.3345, 0.981], ["B", "2i", 0.4949, 0.1487, 0.188], ["O", "2i", 0.0051, 0.7855, 0.0177], ["O", "2i", 0.0412, 0.5359, 0.7485], ["O", "2i", 0.0768, 0.8159, 0.4425], ["O", "2i", 0.2615, 0.2642, 0.7908], ["O", "2i", 0.2728, 0.5691, 0.0388], ["O", "2i", 0.2787, 0.4062, 0.5255], ["O", "2i", 0.3135, 0.864, 0.8805], ["O", "2i", 0.3604, 0.2818, 0.1401], ["O", "2i", 0.4337, 0.0482, 0.3226]], "relaxed_in": "r²SCAN", "starting_structure": "a measured one from the Crystallography Open Database", "slab": {"atoms": 90, "thickness_A": 17.9, "surface_cell": {"a": 6.48, "b": 7.52, "gamma": 102.3}}}, "values": {"surface_energy_J_per_m2": 0.89, "ionisation_energy_eV": 6.51, "electron_affinity_eV": 1.89, "ionisation_energy_hse06_eV": 7.33, "electron_affinity_hse06_eV": 0.07, "gap_at_face_eV": 3.97, "filled_surface_states_above_valence_top_eV": 0.3, "empty_surface_states_below_conduction_bottom_eV": 0.35, "tensile_surface_stress_averaged_over_directions_N_per_m": 0.6, "outer_atoms_move_out_from_slab_middle_A": {"O": -2.05}, "moment_within_spheres_of_topmost_atoms_μB": {"Gd": 6.84}, "their_moment_within_spheres_in_the_crystal_μB": {"Gd": 6.88}}, "ground_state": {"method": "r²SCAN", "program": "dft", "energy_above_hull_meV_per_atom": 0, "magnetic_order": "antiferromagnetic", "kind_of_order_is_decided_in_this_method": false}, "notes_on_the_results": {"notes": ["Relaxing forms new B–O bonds of 1.49 Å in place of severed ones.", "It moves O atoms by up to 2.4 Å, so the values are of a face that has rearranged, and may no longer end as it was cut.", "Another cut of this face gives 0.89 J/m².", "The remaining notes are on the crystal's structure and ground state.", "The magnetic order is undecided, since the lowest states are too close to rank with confidence.", "The gap depends on the order: in r²SCAN and on the same k-points, another state, with a net moment of 7.0 μB per formula unit, has a gap that is 0.05 eV narrower."]}, "run_times": {"this_property": ["The learned potential PET-OMat, first guess at the structure, which DFT may not use (30 atoms): 12 s on 4 vCPUs (AMD EPYC).", "The learned potential PET-OMat, screening and relaxations of candidate slabs, 4 runs: from 97 s (at most 96 atoms, 1 face) to 20 min (at most 96 atoms, 12 faces) on 16 vCPUs (AMD EPYC), summing to 33 min.", "r²SCAN relaxation in a fixed cell, 8 runs (spin-polarised, cell with vacuum): from 60 s (60 atoms, 9 k-points, 6 steps) to 2.1 min (90 atoms, 9 k-points, 6 steps) on 16 vCPUs (AMD EPYC), summing to 13 min.", "r²SCAN single point, 12 runs (spin-polarised, cell with vacuum): from 20 s (60 atoms, 4 k-points) to 2.6 min (120 atoms, 12 k-points) on 16 vCPUs (AMD EPYC), summing to 12 min.", "r²SCAN single point, 3 runs (30 atoms, spin-polarised): from 55 s (48 k-points) to 2.2 min (60 k-points) on 4 vCPUs, summing to 4.7 min.", "r²SCAN single point with band energies, 6 runs (spin-polarised): from 10 s (30 atoms, 18 k-points, bands at 1 k-point) to 4.4 min (120 atoms, 12 k-points, bands at 17 k-points, cell with vacuum) on 16 vCPUs (AMD EPYC), summing to 13 min.", "HSE06 single point with band energies (30 atoms, 18 k-points, bands at 4 k-points, spin-polarised): 47 s on 16 vCPUs (AMD EPYC).", "HSE06 single point, 4 runs (4 k-points, spin-polarised, cell with vacuum): from 81 s (60 atoms) to 2.6 min (90 atoms) on 16 vCPUs (AMD EPYC), summing to 6.8 min.", "Together these used 21 vCPU-hours.", "These runs were for 4 cuts of its faces together."]}}